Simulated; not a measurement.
{"formula": "LaRhZn", "space_group": "C2/m", "property": "optical response and colour of a metal", "method": {"name": "r²SCAN", "program": "dft", "known_error": "In our tests on 21 metals, its reflectance near 633 nm missed the measured one by 4 percentage points in the median, but by 19 to 28 in copper, TiN and AuAl₂, and in an earlier test by 38 in VN."}, "notes": ["The spectrum is that of independent particles, without local fields or spin–orbit coupling. The free electrons' damping isn't calculated, but taken as 0.1 eV. The transitions between bands are smeared by 0.1 eV, and their lifetimes, which would smooth peaks and dips, are left out.", "A reflectance is a flat surface's at normal incidence, and the colour is that of its mirror reflection in daylight. They and ε are means over polarisations. The film is free-standing and has that mean ε, and the sunlight is AM1.5G. The sphere is far smaller than the wavelength, and a value for a range is a mean over photon energy.", "r²SCAN misplaces the f levels of La, so the transitions from or to them are unreliable.", "The lowest plasmon is taken as the first energy at which ε₁ rises through zero with an ε₂ under 2, or under 5 if that zero is sharp. The strongest peak of energy loss can lie far higher. Over 8 eV ε₁ often grazes zero, so the plasmon can be many eV wide, and another zero could have counted. Its energy hasn't been tested against measurement."], "caution": "The crystal's structure or ground state is in some doubt; see the notes after the results.", "values": {"unscreened_plasma_energy_of_free_electrons_eV": 4.17, "least_unscreened_plasma_energy_over_polarisations_eV": 3.54, "polarisation_of_plasmon_and_onset": "in the direction in which the crystal conducts best", "lowest_plasmon_eV": 11.61, "interband_onset_eV": null, "reflectance_percent": {"450 nm": 50, "550 nm": 49, "633 nm": 54, "650 nm": 55}, "permittivity_at_633_nm": {"ε1": -0.28, "ε2": 18}, "interband_ε2": {"0.5 eV": 54, "0.75 eV": 31, "1 eV": 24, "1.25 eV": 25, "1.5 eV": 21, "2 eV": 17, "3 eV": 15, "5 eV": 7.7}, "plasmonic_quality_−ε1/ε2_at_633_nm": 0.02, "colour_CIELAB": {"L*": 76, "a*": 2, "b*": -1, "C*": 2}, "sunlight_absorbed_by_an_opaque_piece_percent": 44, "daylight_through_a_10_nm_film_percent": 26, "width_of_hyperbolic_range_eV": 0.0, "absorption_of_a_small_sphere_in_water_um2_per_um3": {"400 to 700 nm": 15, "700 to 1350 nm": 5.8}, "mean_interband_ε2_from_800_to_2500_nm": 29}, "structure": {"cell": {"a": 10.087, "b": 4.067, "c": 7.332, "beta": 122.7}, "sites": [["La", "4i", 0.0667, 0, 0.3069], ["Rh", "4i", 0.3408, 0, 0.3153], ["Zn", "4i", 0.3079, 0, 0.9301]], "relaxed_in": "r²SCAN", "starting_structure": "a calculated one from the Alexandria database"}, "ground_state": {"method": "r²SCAN", "program": "dft", "energy_above_hull_meV_per_atom": 51, "magnetic_order": "none"}, "notes_on_the_results": {"notes": ["The free electrons' plasma energy is 4.17 eV (5.0 along b, 3.9 at 9° from a and 3.5 nearly perpendicular to the ab plane). The plasmon is given for light polarised in the direction in which the crystal conducts best. With the transitions between bands, the lowest plasmon lies at 11.61 eV, where that polarisation's ε₁ rises through zero and ε₂, with the free electrons' part, is 1.0.", "For light polarised in the direction in which the crystal conducts best, the ε₂ of the transitions between bands is already over 1 at 0.3 eV, the lowest energy that is looked at, so no onset is given. A clear window, in which it stays under 1 just above the plasmon, is looked for only where the plasmon lies under 5 eV.", "At 633 nm, by axis, ε is −5.8 + 15i along b, −1.7 + 18i nearly perpendicular to the ab plane and 6.6 + 20i at 10° from a. Depending on the polarisation, the reflectance runs from 50 to 58%, a contrast of 8 points.", "The absorption of a small sphere of it in water has no strong, clear peak between 0.5 and 5 eV, but rises to 71 μm² per μm³ by 5 eV. The sphere's plasmon needs ε₁ near −3.5 and a small ε₂.", "From 0.94 eV to 3.00 eV, ε₁ is negative for one polarisation and positive for another, and that is the widest of several such stretches. But to count as hyperbolic it has to be larger in size than ε₂ in both, and no such range is 0.05 eV wide. Within that stretch it comes nearest at 1.79 eV, where ε is −7.3 + 19i along b and 8.0 + 21i at 9° from a.", "The remaining notes are on the crystal's structure and ground state.", "The crystal lies 51 meV per atom above another structure of this formula, one from the Materials Project in space group Pnma."]}, "run_times": {"this_property": ["r²SCAN single point with independent-particle optics (6 atoms, 450 k-points, 113 bands, k·p interpolation between the k-points): 2.5 min on 4 vCPUs (Intel Xeon)."]}}